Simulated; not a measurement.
{"formula": "BaTiO3", "space_group": "Pm-3m", "property": "the elastic constants, and the bulk, shear and Young's moduli, in a hybrid", "method": {"name": "small strains in a hybrid, starting from the crystal as relaxed in r²SCAN0", "program": "dft", "run_in": "r²SCAN0", "as_run": ["The DFT code strained the relaxed crystal in r²SCAN0. Its stresses are corrected for a coarse k-mesh by runs of r²SCAN."], "in_general": "The crystal is strained slightly along each independent direction, in the hybrid that relaxed it and its own magnetic order. Each cell's atoms are relaxed on a coarse k-mesh, and r²SCAN's change of stress on a fine one corrects for that, except in a magnetic or correlated insulator, or where a strain nearly closes r²SCAN's gap. The moduli are Hill's means at 0 K. The DFT code relaxes the crystal and each strained cell's atoms, and gives the stresses. Our own scripts combine them and fit the constants."}, "notes": ["The DFT code strained the relaxed crystal in r²SCAN0. Its stresses are corrected for a coarse k-mesh by runs of r²SCAN."], "structure": {"cell": {"a": 3.967}, "sites": [["Ba", "1a", 0, 0, 0], ["Ti", "1b", 0.5, 0.5, 0.5], ["O", "3c", 0, 0.5, 0.5]], "relaxed_in": "r²SCAN0", "starting_structure": "a calculated one from the Materials Project"}, "values": {"bulk_modulus_in_GPa": 197, "shear_modulus_in_GPa": 130, "Young's_modulus_in_GPa": 319}, "notes_on_the_results": {"notes": ["Elastic constants in GPa (atoms relaxed under strains of about 1%): C₁₁ = 341, C₁₂ = 126, C₄₄ = 147.", "A polycrystal, by Hill's mean: bulk modulus 197 GPa, shear modulus 130 GPa, Young's modulus 319 GPa, Poisson's ratio 0.23.", "Held at the hybrid's lattice and not its own, and with its atoms relaxed, r²SCAN gives a bulk modulus of 198 GPa and a shear modulus of 126 GPa."]}, "run_times": {"this_calculation": ["r²SCAN relaxation in a fixed cell for the elastic constants, 3 runs (5 atoms, 250 k-points, 1 step): 3 to 4 s each on 4 vCPUs (Intel Xeon), summing to 11 s.", "r²SCAN0 relaxation in a fixed cell for the elastic constants, 2 runs (5 atoms, 5×5×5 k-mesh, 1 step): 17 to 18 s each on 16 vCPUs (AMD EPYC).", "r²SCAN single point for the elastic constants, 4 runs (5 atoms): from 2 s (5×5×5 k-mesh) to 3 s (250 k-points) on 4 vCPUs (Intel Xeon), summing to 10 s.", "Together these used 11 vCPU-minutes."]}}